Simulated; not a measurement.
{"formula": "Ca2IrAl3", "space_group": "P6_3/mmc", "property": "relaxed structure and formation energy", "method": {"name": "r²SCAN", "program": "dft", "known_error": "On alloys and other crystals with few anions or none in our tests, it missed measured formation enthalpies by 0.05 eV per atom and volumes by 1.5% on average. Its competing phases and elements may have used one too. Put on one zero, their energies agreed within 0.13 meV per atom in nine of ten, but about one magnetic run in fifty ended in another state."}, "notes": ["A learned potential took the relaxation's first steps, and DFT finished it. No distortion of lower symmetry was looked for, except any that an order of spins or orbitals brings, so the crystal may be unstable against one.", "The values with spin–orbit coupling rest on a further run, with no atom moved. All the others leave it out.", "The hull is built from a list of measured and predicted phases of these elements, in the same method. Most of those were relaxed by a learned potential and then loosely by DFT, which in a few left the potential's cell as it was.", "In our tests the cohesive energies of 22 transition metals missed by 0.4 eV per atom on average, and a compound carries its elements' errors in proportion.", "The states at the Fermi level are averaged over about 0.1 eV.", "The formation energy is relative to fcc Ca, fcc Ir and fcc Al.", "Our list of phases has no other structure of this formula, so none was compared."], "structure": {"cell": {"a": 5.571, "c": 8.706}, "sites": [["Ca", "4f", "1/3", "2/3", 0.0537], ["Ir", "2a", 0, 0, 0], ["Al", "6h", 0.841, 0.682, 0.25]], "relaxed_in": "r²SCAN", "before_relaxation": {"source": "a calculated one from the Open Quantum Materials Database", "space_group": "P6_3/mmc", "cell": {"a": 5.588, "c": 8.756}, "sites": [["Ca", "4f", "1/3", "2/3", 0.0538], ["Ir", "2a", 0, 0, 0], ["Al", "6h", 0.8399, 0.6798, 0.25]]}}, "values": {"formation_energy_eV_per_atom": -0.649, "energy_above_hull_meV_per_atom": 0, "cohesive_energy_eV_per_atom": 4.33, "band_gap_eV": 0.0, "states_at_fermi_level_per_eV_per_atom": 0.46, "unenhanced_sommerfeld_coefficient_mJ_per_K2_per_mol_of_atoms": 1.09, "density_g_per_cm3": 5.01, "volume_Å3_per_atom": 19.5, "magnetic_order": "none", "formation_energy_with_spin_orbit_eV_per_atom": -0.646, "band_gap_with_spin_orbit_eV": 0.0, "states_at_fermi_level_with_spin_orbit_per_eV_per_atom": 0.44, "dimensions_of_bonding": 3, "is_polar": false, "nearest_neighbours_Å": {"Al–Al": 2.66, "Ir–Al": 2.66, "Ca–Al": 3.13}, "neighbours": {"Ca": "9 Al (3 at 3.13 and 6 at 3.27 Å), 3 Ir at 3.25 Å and 4 Ca (3 at 3.35 and 1 at 3.42 Å)", "Ir": "6 Al at 2.66 Å and 6 Ca at 3.25 Å [icosahedron]", "Al": "4 Al (2 at 2.66 and 2 at 2.91 Å), 2 Ir at 2.66 Å and 6 Ca (2 at 3.13 and 4 at 3.27 Å) [icosahedron]"}, "lowest_mixture_of_other_formulas": [{"formula": "Ca6Ir7Al16", "space_group": "Fm-3m", "share_of_atoms": 0.691, "formation_energy_eV_per_atom": -0.821, "structure_is_by_analogy": true}, {"formula": "Ca8Al3", "space_group": "P-1", "share_of_atoms": 0.187, "formation_energy_eV_per_atom": -0.185, "structure_is_from": "the Materials Project"}, {"formula": "Ca4Al5", "space_group": "P6_3/mmc", "share_of_atoms": 0.122, "formation_energy_eV_per_atom": -0.315, "structure_is_by_analogy": true}], "energy_above_that_mixture_meV_per_atom": -8}, "notes_on_the_results": {"notes": ["The relaxed crystal is itself among the listed phases, one from OQMD.", "No lower state came from starting with parallel or opposed spins."]}, "run_times": {"relaxation_and_ground_state": ["The learned potential PET-MAD, first guess at the structure, which DFT may not use (12 atoms): 16 s on 4 vCPUs (AMD EPYC).", "r²SCAN single point, 7 runs (12 atoms): from 9 s (48 k-points, spin-polarised) to 21 s (196 k-points, spin-polarised, light settings) on 4 vCPUs (AMD EPYC), summing to 93 s.", "r²SCAN single point, 3 runs (24 atoms, spin-polarised, light settings): from 12 s (98 k-points) to 16 s (96 k-points) on 16 vCPUs (AMD EPYC), summing to 44 s.", "r²SCAN relaxation (12 atoms, 245 k-points, 5 steps): 7 s on 16 vCPUs (AMD EPYC).", "r²SCAN single point with band energies (12 atoms, 245 k-points, bands at 95 k-points): 9 s on 16 vCPUs (AMD EPYC).", "r²SCAN single point with density of states (12 atoms, 108 k-points, 864-point k-mesh for the density of states): 19 s on 4 vCPUs (AMD EPYC).", "r²SCAN+SOC single point with density of states (12 atoms, 108 k-points, 864-point k-mesh for the density of states): 21 s on 16 vCPUs (AMD EPYC).", "Together these used 30 vCPU-minutes."]}}